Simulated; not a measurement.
{"formula": "ErVO4", "space_group": "I4_1/amd", "property": "the elastic constants, and the bulk, shear and Young's moduli", "method": {"name": "small strains, starting from the crystal as relaxed in SCAN", "program": "VASP 6.6.1", "run_in": "SCAN", "as_run": ["VASP strained the relaxed crystal, in SCAN."], "in_general": "The cell is strained slightly along each independent direction, its atoms are relaxed, and the elastic constants are read from the stresses, in the ground state's own method and magnetic order. The moduli are Hill's means for a dense polycrystal at 0 K. They say how a perfect crystal gives at first, and nothing of when it yields or breaks. Our DFT code, VASP or ABINIT gives the forces and stresses, and our own scripts fit the constants to them. Outside our DFT code they also relax the atoms, and they correct VASP's stress for its cutoff.", "caveats": ["Our PAW files hold the 4f electrons of Er in the core, as those of a trivalent ion, so its 4f moments and levels are left out unless a method treats that shell by name."]}, "notes": ["VASP strained the relaxed crystal, in SCAN."], "caution": "Some of these results are doubtful; see the notes after them.", "structure": {"origin_choice": 2, "cell": {"a": 7.03, "c": 6.22}, "sites": [["Er", "4a", 0, 0.75, 0.125], ["V", "4b", 0, 0.25, 0.375], ["O", "16h", 0, 0.064, 0.1997]], "relaxed_in": "SCAN", "starting_structure": "a measured one from the Crystallography Open Database"}, "values": {"bulk_modulus_in_GPa": 155, "shear_modulus_in_GPa": 57, "Young's_modulus_in_GPa": 151}, "notes_on_the_results": {"notes": ["Elastic constants in GPa (atoms relaxed under strains of about 1%, x along a and y in the plane of a and b): C₁₁ = 277, C₁₂ = 59.5, C₁₃ = 99.7, C₃₃ = 339, C₄₄ = 50.4, C₆₆ = 20.7.", "A polycrystal, by Hill's mean: bulk modulus 155 GPa, shear modulus 56.5 GPa, Young's modulus 151 GPa, Poisson's ratio 0.34. The crystal is so anisotropic that the mean is only a rough guide, since Reuss's and Voigt's bounds put the shear modulus between 46.6 and 66.5 GPa."]}, "run_times": {"this_calculation": ["The learned potential PET-OMat, finite-difference Hessian to precondition DFT's relaxation, 4 runs (12 atoms): 12 s each on 4 vCPUs (AMD EPYC), summing to 48 s.", "VASP, SCAN relaxation in a fixed cell for the elastic constants, 4 runs (12 atoms, 5×5×5 k-mesh): from 8.4 min (3 steps) to 12 min (5 steps) on 16 vCPUs, summing to 42 min.", "Together these used 11 vCPU-hours."]}}